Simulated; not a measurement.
{"material": "amorphous Al₀.₅B₀.₅O₀.₆N₀.₆ on Si", "family": "amorphous insulators on silicon, germanium and other cubic channels", "design": {"channel": "Si", "host": "B", "guest": "Al", "share": 0.5, "nitrogen": 0.5}, "what": "one periodic stack of amorphous Al₀.₅B₀.₅O₀.₆N₀.₆ and Si(001), with two interfaces", "formula": "Al36B36N50O49Si88", "method": "A stack is periodic, with two abrupt interfaces on Si(001), and has no native oxide, interlayer, hydrogen or fixed charge. The insulator has just enough extra anions to take the electrons of the faces' cut bonds. The insulator was melted and quenched between the faces by the learned potential PET-MAD, with every mass set to 25 u, under restraints that keep the channel whole, its back bonds free of anions, the anions apart and the film unpolarised. Then r²SCAN relaxed it for up to about eight steps at one k-point, with the channel's inner planes held, and lined up the two sides by the potentials at their atoms. The insulator's edges are medians over 6 cells of the glass alone, which PET-MAD quenched and r²SCAN relaxed. They are from PBE0 with 1/ε∞ of exact exchange, in one snapshot of PET-MAD's zero-point and 300 K vibrations. The channel's edges are HSE06's at r²SCAN's lattice, with the valence edge raised as spin–orbit coupling raises r²SCAN's. The code is our DFT code, but for the channel's lattice and spin–orbit shift and the glass's ε∞, which are VASP's.", "check_against_measurements": {"summary": "This method failed its check, against internal photoemission from one group on 12 channels and photoemission from seven groups on silicon. Between channels, a change in the insulator's conduction edge over the channel's valence edge was 0.68 eV off (root mean square), where 0.5 was allowed and predicting no change gives 0.70. A change of insulator was 0.69 eV off for electrons, against 0.64, and 0.87 for holes, against 0.92. Without silica, both were about twice as far off as predicting no change. Against internal photoemission, the conduction edges of insulators other than silica lay 0.5 eV too low on silicon, on average, and 0.5 eV too high on germanium. Barriers for holes were 0.7 eV too high on average, and Al₂O₃'s and HfO₂'s on silicon 0.9 to 2.3 eV too high. Nine of the alloy channels weren't compared, SiGe among them. The channel's gap, which the barrier for electrons subtracts, is unchecked, as are the density, the permittivity and the bonds.", "properties": {}}, "caveats": ["The potential feels no long-range field, and it sets where the ions near the interface end up, and so the interface's dipole. Melting eight pairs again in r²SCAN moved their mean barriers by up to 0.7 eV, and the standard errors leave that out.", "A stack has a gap if r²SCAN gives it over 0.3 eV at its one k-point. The others are averaged in, and the mean is unsound if they are the majority.", "By our own rule, a cell is partly crystallised if its cations' strongest Bragg peak is over half a perfect crystal's. Glassy ones have 0.15 to 0.4 of it, and some lie between.", "The hybrid's gaps of these glasses can miss those of real films by about 2 eV either way. Silica's is 9.9 eV against a measured 8.9 (Afanas'ev and Stesmans, 2000)."], "against_photoemission": "This very pair wasn't compared. In the check's Al₂O₃ on Si, the insulator's conduction edge over the channel's valence edge is 1.37 eV below the median of 4 series of measurements (whose values span 0.6 eV), and the barrier for holes is 1.87 eV above the median of 6 series of measurements (whose values span 1.0 eV). In the check's AlN on Si, the insulator's conduction edge over the channel's valence edge is 1.70 eV below one group's measured value, and the barrier for holes is 0.53 eV below what follows from that group's gap of the insulator. In the check's Al₂Hf₂O₇ on Si, the insulator's conduction edge over the channel's valence edge is 0.76 eV below one group's measured value, and the barrier for holes is 1.77 eV above one group's measured value. In the check's AlLaO₃ on Si, the insulator's conduction edge over the channel's valence edge is within 0.1 eV of one group's measured value, and the barrier for holes is 0.36 eV above what follows from that group's gap of the insulator. Nitrogen moves the valence edge, and this design may miss by another amount.", "this_stack": {"electron_barrier_ev": 1.337, "hole_barrier_ev": 3.352, "r2scan_gap_at_one_k_point_ev": 0.605}, "mean_of_all_stacks": {"electron_barrier_ev": 1.905, "hole_barrier_ev": 2.786, "percent_with_a_gap": 80.0}, "partly_crystallised": false, "strongest_bragg_peak_of_the_cations": 0.167, "mean_atom_of_the_channel_faces": {"bonds_to_insulator_anions": 1.938, "bonds_to_insulator_cations": 0.25, "bonds_along_the_face": 0.0, "share_with_under_four_bonds": 0.062}, "largest_force_left_ev_angstrom": 0.088, "quench_ps": 14.1, "structure_from_learned_potential": {"lattice_angstrom": [[10.88, 0.0, 0.0], [0.0, 10.88, 0.0], [0.0, 0.0, 31.177]], "sites_fractional": [["Si", 0.0435, 0.0136, 0.4415], ["Si", 0.2366, 0.2266, 0.435], ["Si", 0.0418, 0.5324, 0.4369], ["Si", 0.2759, 0.7136, 0.4333], ["Si", 0.5201, 0.0122, 0.4321], ["Si", 0.7434, 0.2037, 0.4478], ["Si", 0.5403, 0.4989, 0.431], ["Si", 0.7317, 0.7236, 0.4378], ["Si", 0.1313, 0.3767, 0.3937], ["Si", 0.3833, 0.1285, 0.3905], ["Si", 0.152, 0.8716, 0.397], ["Si", 0.3952, 0.6031, 0.3869], ["Si", 0.6533, 0.3543, 0.3956], ["Si", 0.8858, 0.111, 0.3987], ["Si", 0.6337, 0.8704, 0.3924], ["Si", 0.8859, 0.6285, 0.3947], ["Si", 0.9989, 0.2491, 0.3522], ["Si", 0.2556, 0.0022, 0.3489], ["Si", 0.0079, 0.7578, 0.3515], ["Si", 0.2499, 0.4959, 0.3472], ["Si", 0.5075, 0.2563, 0.3494], ["Si", 0.7559, 0.0003, 0.3503], ["Si", 0.5045, 0.7517, 0.3482], ["Si", 0.7588, 0.5003, 0.351], ["Si", 0.125, 0.125, 0.3053], ["Si", 0.375, 0.375, 0.3053], ["Si", 0.125, 0.625, 0.3053], ["Si", 0.375, 0.875, 0.3053], ["Si", 0.625, 0.125, 0.3053], ["Si", 0.875, 0.375, 0.3053], ["Si", 0.625, 0.625, 0.3053], ["Si", 0.875, 0.875, 0.3053], ["Si", 0.0, 0.0, 0.2617], ["Si", 0.25, 0.25, 0.2617], ["Si", 0.0, 0.5, 0.2617], ["Si", 0.25, 0.75, 0.2617], ["Si", 0.5, 0.0, 0.2617], ["Si", 0.75, 0.25, 0.2617], ["Si", 0.5, 0.5, 0.2617], ["Si", 0.75, 0.75, 0.2617], ["Si", 0.125, 0.375, 0.2181], ["Si", 0.375, 0.125, 0.2181], ["Si", 0.125, 0.875, 0.2181], ["Si", 0.375, 0.625, 0.2181], ["Si", 0.625, 0.375, 0.2181], ["Si", 0.875, 0.125, 0.2181], ["Si", 0.625, 0.875, 0.2181], ["Si", 0.875, 0.625, 0.2181], ["Si", 0.0, 0.25, 0.1745], ["Si", 0.25, 0.0, 0.1745], ["Si", 0.0, 0.75, 0.1745], ["Si", 0.25, 0.5, 0.1745], ["Si", 0.5, 0.25, 0.1745], ["Si", 0.75, 0.0, 0.1745], ["Si", 0.5, 0.75, 0.1745], ["Si", 0.75, 0.5, 0.1745], ["Si", 0.125, 0.125, 0.1309], ["Si", 0.375, 0.375, 0.1309], ["Si", 0.125, 0.625, 0.1309], ["Si", 0.375, 0.875, 0.1309], ["Si", 0.625, 0.125, 0.1309], ["Si", 0.875, 0.375, 0.1309], ["Si", 0.625, 0.625, 0.1309], ["Si", 0.875, 0.875, 0.1309], ["Si", 0.9921, 0.0038, 0.0851], ["Si", 0.2437, 0.259, 0.086], ["Si", 0.9905, 0.5118, 0.0869], ["Si", 0.2533, 0.7441, 0.0891], ["Si", 0.498, 0.0034, 0.0888], ["Si", 0.7541, 0.2476, 0.0848], ["Si", 0.5032, 0.4952, 0.0868], ["Si", 0.7525, 0.7519, 0.0842], ["Si", 0.1142, 0.3928, 0.0435], ["Si", 0.375, 0.1304, 0.0465], ["Si", 0.1159, 0.8597, 0.0497], ["Si", 0.3717, 0.6126, 0.0433], ["Si", 0.6292, 0.3758, 0.0421], ["Si", 0.8758, 0.1304, 0.0346], ["Si", 0.6256, 0.8854, 0.043], ["Si", 0.877, 0.6329, 0.0363], ["Si", 0.9719, 0.3047, 0.9954], ["Si", 0.248, 0.9856, 0.0137], ["Si", 0.0436, 0.731, 0.9913], ["Si", 0.2225, 0.5261, 0.9952], ["Si", 0.5212, 0.227, 0.0014], ["Si", 0.7207, 0.0208, 0.992], ["Si", 0.4558, 0.7858, 0.0151], ["Si", 0.7501, 0.4996, 0.9945], ["B", 0.0792, 0.9288, 0.7773], ["Al", 0.1724, 0.3811, 0.9116], ["O", 0.6973, 0.275, 0.5923], ["Al", 0.6732, 0.0521, 0.6686], ["Al", 0.9521, 0.4416, 0.7513], ["B", 0.2252, 0.4365, 0.5486], ["B", 0.3685, 0.1187, 0.7777], ["Al", 0.8629, 0.1634, 0.7317], ["O", 0.8412, 0.5667, 0.7393], ["Al", 0.5982, 0.1491, 0.5772], ["B", 0.7792, 0.0578, 0.834], ["Al", 0.8624, 0.5095, 0.5969], ["B", 0.4805, 0.2939, 0.8529], ["O", 0.2426, 0.0609, 0.5401], ["O", 0.2817, 0.4216, 0.9598], ["O", 0.6468, 0.4011, 0.6861], ["B", 0.1534, 0.5422, 0.7912], ["N", 0.1212, 0.2711, 0.6265], ["B", 0.0879, 0.1877, 0.9236], ["O", 0.7435, 0.7037, 0.6765], ["O", 0.5149, 0.7227, 0.6281], ["N", 0.0334, 0.4145, 0.8762], ["Al", 0.2034, 0.676, 0.5091], ["B", 0.061, 0.3734, 0.8337], ["Al", 0.555, 0.1781, 0.9211], ["N", 0.9663, 0.9252, 0.5685], ["B", 0.1979, 0.0996, 0.7757], ["N", 0.2612, 0.4619, 0.7897], ["B", 0.2784, 0.4753, 0.6678], ["Al", 0.9624, 0.0465, 0.6623], ["N", 0.0585, 0.2923, 0.9492], ["O", 0.143, 0.8698, 0.7446], ["Al", 0.0191, 0.3325, 0.6691], ["B", 0.5757, 0.5661, 0.9225], ["O", 0.7392, 0.7984, 0.5801], ["B", 0.34, 0.8751, 0.9458], ["Al", 0.2032, 0.7045, 0.8999], ["Al", 0.9668, 0.5651, 0.852], ["B", 0.8289, 0.6748, 0.7669], ["O", 0.5449, 0.6648, 0.7207], ["N", 0.4992, 0.857, 0.856], ["O", 0.9767, 0.4709, 0.4783], ["B", 0.6907, 0.2873, 0.8456], ["N", 0.4315, 0.9548, 0.4714], ["N", 0.727, 0.1883, 0.6982], ["N", 0.7536, 0.1863, 0.8217], ["Al", 0.618, 0.3787, 0.6264], ["O", 0.4896, 0.0642, 0.8879], ["B", 0.4348, 0.1839, 0.6348], ["B", 0.4075, 0.8536, 0.5002], ["Al", 0.0049, 0.4713, 0.5319], ["B", 0.1674, 0.7442, 0.7446], ["O", 0.0817, 0.704, 0.6269], ["O", 0.1703, 0.044, 0.9744], ["B", 0.4838, 0.9402, 0.8902], ["Al", 0.9089, 0.3893, 0.9163], ["N", 0.4122, 0.8883, 0.5444], ["N", 0.1562, 0.6292, 0.4557], ["O", 0.8418, 0.2472, 0.9013], ["Al", 0.2447, 0.7393, 0.6544], ["B", 0.7879, 0.9307, 0.9076], ["B", 0.7914, 0.2975, 0.8001], ["O", 0.6627, 0.8935, 0.6921], ["O", 0.0806, 0.0572, 0.7714], ["B", 0.3024, 0.4231, 0.8311], ["Al", 0.0153, 0.7525, 0.5777], ["O", 0.5657, 0.6291, 0.7951], ["N", 0.2752, 0.4707, 0.8745], ["O", 0.3205, 0.4072, 0.6968], ["O", 0.8102, 0.8132, 0.8902], ["O", 0.2959, 0.267, 0.4832], ["N", 0.6728, 0.5803, 0.9542], ["B", 0.3706, 0.5482, 0.8916], ["Al", 0.3844, 0.9747, 0.6414], ["Al", 0.1552, 0.1842, 0.5153], ["B", 0.1009, 0.5774, 0.6338], ["N", 0.7983, 0.0377, 0.881], ["B", 0.7488, 0.7988, 0.7046], ["N", 0.6167, 0.6239, 0.4519], ["Al", 0.8015, 0.9475, 0.5843], ["N", 0.6178, 0.1254, 0.9741], ["B", 0.0821, 0.2637, 0.5819], ["Al", 0.7753, 0.7019, 0.5326], ["Al", 0.6825, 0.5695, 0.8275], ["N", 0.0923, 0.0412, 0.6255], ["O", 0.791, 0.243, 0.4948], ["B", 0.41, 0.4012, 0.9474], ["N", 0.1331, 0.3374, 0.5468], ["O", 0.626, 0.109, 0.4512], ["N", 0.488, 0.1899, 0.5368], ["O", 0.8188, 0.003, 0.6398], ["O", 0.2008, 0.2107, 0.9005], ["B", 0.7393, 0.3137, 0.691], ["N", 0.6016, 0.6425, 0.8817], ["O", 0.2315, 0.8656, 0.9205], ["Al", 0.5457, 0.7719, 0.6784], ["O", 0.9803, 0.1789, 0.6926], ["N", 0.4343, 0.8057, 0.7684], ["Al", 0.2571, 0.9042, 0.5631], ["O", 0.3468, 0.4314, 0.5491], ["O", 0.003, 0.4965, 0.635], ["O", 0.4803, 0.0671, 0.7753], ["N", 0.8635, 0.4059, 0.9745], ["B", 0.8168, 0.9222, 0.7637], ["N", 0.1246, 0.1374, 0.4592], ["N", 0.2852, 0.052, 0.8109], ["Al", 0.6353, 0.6725, 0.5983], ["O", 0.2074, 0.6978, 0.7072], ["O", 0.8742, 0.2984, 0.7659], ["N", 0.0067, 0.0875, 0.9125], ["O", 0.6188, 0.6352, 0.5419], ["B", 0.0902, 0.7443, 0.8198], ["Al", 0.4366, 0.9352, 0.8084], ["N", 0.3713, 0.3018, 0.8349], ["O", 0.0008, 0.9498, 0.4885], ["O", 0.8511, 0.5472, 0.8937], ["N", 0.149, 0.6347, 0.9637], ["O", 0.8644, 0.0033, 0.7337], ["N", 0.7906, 0.9509, 0.8072], ["N", 0.0738, 0.6933, 0.8625], ["O", 0.1618, 0.5504, 0.5438], ["B", 0.1822, 0.1499, 0.6318], ["O", 0.1147, 0.266, 0.8223], ["O", 0.7622, 0.9342, 0.9505], ["B", 0.4873, 0.7268, 0.8709], ["O", 0.8551, 0.3848, 0.6862], ["B", 0.0249, 0.0455, 0.5852], ["N", 0.8063, 0.7941, 0.7458], ["N", 0.4005, 0.8694, 0.6879], ["N", 0.1302, 0.809, 0.537], ["Al", 0.7506, 0.5394, 0.6833], ["N", 0.0353, 0.4775, 0.802], ["N", 0.2752, 0.1879, 0.7535], ["N", 0.3688, 0.6768, 0.8809], ["N", 0.7109, 0.5285, 0.6215], ["N", 0.9156, 0.6266, 0.5575], ["B", 0.0323, 0.9004, 0.5258], ["N", 0.3628, 0.7247, 0.4873], ["B", 0.5172, 0.6929, 0.7625], ["Al", 0.4081, 0.0508, 0.5214], ["N", 0.145, 0.675, 0.7837], ["N", 0.3382, 0.866, 0.992], ["O", 0.8918, 0.3843, 0.5627], ["N", 0.4596, 0.5035, 0.9237], ["N", 0.0056, 0.1611, 0.5625], ["Al", 0.7531, 0.666, 0.9103], ["O", 0.0003, 0.8335, 0.9563], ["O", 0.4545, 0.892, 0.9306], ["Al", 0.2382, 0.3514, 0.7433], ["N", 0.3115, 0.1277, 0.6383], ["Al", 0.0879, 0.9554, 0.9371], ["O", 0.4743, 0.3014, 0.6303], ["Al", 0.8768, 0.8236, 0.8346], ["Al", 0.4223, 0.3278, 0.5136], ["B", 0.4045, 0.8491, 0.7296], ["O", 0.4814, 0.4597, 0.4815], ["Al", 0.8273, 0.2294, 0.5503], ["O", 0.0821, 0.3906, 0.7194], ["Al", 0.5122, 0.6232, 0.4983], ["N", 0.8336, 0.662, 0.8135], ["N", 0.5332, 0.0763, 0.6319], ["B", 0.8846, 0.1302, 0.8996], ["N", 0.7303, 0.3979, 0.8223], ["N", 0.5867, 0.2816, 0.8739], ["Al", 0.2423, 0.1879, 0.8456], ["N", 0.4623, 0.2868, 0.9551], ["N", 0.0322, 0.8624, 0.8125], ["N", 0.2311, 0.5594, 0.6412], ["O", 0.7384, 0.075, 0.5596], ["O", 0.2769, 0.8627, 0.6184], ["O", 0.7876, 0.7728, 0.4839]]}, "structure_after_r2scan": {"lattice_angstrom": [[10.88, 0.0, 0.0], [0.0, 10.88, 0.0], [0.0, 0.0, 31.177]], "sites_fractional": [["Si", 0.0346, 0.0107, 0.4408], ["Si", 0.2272, 0.2253, 0.4348], ["Si", 0.0324, 0.5296, 0.4362], ["Si", 0.2681, 0.7098, 0.4326], ["Si", 0.5125, 0.0115, 0.432], ["Si", 0.7366, 0.201, 0.4466], ["Si", 0.533, 0.4964, 0.4302], ["Si", 0.7229, 0.7225, 0.4373], ["Si", 0.1252, 0.3756, 0.3938], ["Si", 0.3771, 0.1283, 0.391], ["Si", 0.1479, 0.8699, 0.3973], ["Si", 0.3895, 0.6007, 0.3865], ["Si", 0.6487, 0.3522, 0.3959], ["Si", 0.8799, 0.1079, 0.3983], ["Si", 0.6267, 0.8695, 0.3927], ["Si", 0.8792, 0.6279, 0.3948], ["Si", 0.9959, 0.2462, 0.3517], ["Si", 0.2525, 0.0002, 0.3489], ["Si", 0.005, 0.7554, 0.3513], ["Si", 0.2458, 0.4927, 0.3468], ["Si", 0.504, 0.254, 0.3493], ["Si", 0.7512, 0.9975, 0.3499], ["Si", 0.5014, 0.7489, 0.348], ["Si", 0.7554, 0.4982, 0.3509], ["Si", 0.125, 0.125, 0.3053], ["Si", 0.375, 0.375, 0.3053], ["Si", 0.125, 0.625, 0.3053], ["Si", 0.375, 0.875, 0.3053], ["Si", 0.625, 0.125, 0.3053], ["Si", 0.875, 0.375, 0.3053], ["Si", 0.625, 0.625, 0.3053], ["Si", 0.875, 0.875, 0.3053], ["Si", 0.0, 0.0, 0.2617], ["Si", 0.25, 0.25, 0.2617], ["Si", 0.0, 0.5, 0.2617], ["Si", 0.25, 0.75, 0.2617], ["Si", 0.5, 0.0, 0.2617], ["Si", 0.75, 0.25, 0.2617], ["Si", 0.5, 0.5, 0.2617], ["Si", 0.75, 0.75, 0.2617], ["Si", 0.125, 0.375, 0.2181], ["Si", 0.375, 0.125, 0.2181], ["Si", 0.125, 0.875, 0.2181], ["Si", 0.375, 0.625, 0.2181], ["Si", 0.625, 0.375, 0.2181], ["Si", 0.875, 0.125, 0.2181], ["Si", 0.625, 0.875, 0.2181], ["Si", 0.875, 0.625, 0.2181], ["Si", 0.0, 0.25, 0.1745], ["Si", 0.25, 0.0, 0.1745], ["Si", 0.0, 0.75, 0.1745], ["Si", 0.25, 0.5, 0.1745], ["Si", 0.5, 0.25, 0.1745], ["Si", 0.75, 0.0, 0.1745], ["Si", 0.5, 0.75, 0.1745], ["Si", 0.75, 0.5, 0.1745], ["Si", 0.125, 0.125, 0.1309], ["Si", 0.375, 0.375, 0.1309], ["Si", 0.125, 0.625, 0.1309], ["Si", 0.375, 0.875, 0.1309], ["Si", 0.625, 0.125, 0.1309], ["Si", 0.875, 0.375, 0.1309], ["Si", 0.625, 0.625, 0.1309], ["Si", 0.875, 0.875, 0.1309], ["Si", 0.9894, 0.0053, 0.0854], ["Si", 0.2422, 0.2606, 0.0863], ["Si", 0.9885, 0.5131, 0.087], ["Si", 0.2506, 0.7474, 0.0891], ["Si", 0.4952, 0.0052, 0.0885], ["Si", 0.7508, 0.2499, 0.0847], ["Si", 0.5003, 0.4974, 0.0868], ["Si", 0.7509, 0.7543, 0.0846], ["Si", 0.111, 0.3932, 0.0435], ["Si", 0.3714, 0.1321, 0.046], ["Si", 0.1128, 0.8621, 0.0495], ["Si", 0.3688, 0.6149, 0.0428], ["Si", 0.6243, 0.3776, 0.0417], ["Si", 0.872, 0.1316, 0.0342], ["Si", 0.6265, 0.8886, 0.0427], ["Si", 0.8731, 0.6354, 0.0361], ["Si", 0.9663, 0.3063, 0.996], ["Si", 0.2436, 0.9888, 0.0137], ["Si", 0.0373, 0.7348, 0.9918], ["Si", 0.216, 0.5296, 0.9958], ["Si", 0.5161, 0.2292, 0.0011], ["Si", 0.7161, 0.0258, 0.9911], ["Si", 0.4533, 0.7919, 0.0172], ["Si", 0.7456, 0.5017, 0.9949], ["B", 0.0637, 0.932, 0.7803], ["Al", 0.1688, 0.3798, 0.9134], ["O", 0.6799, 0.2752, 0.5927], ["Al", 0.6538, 0.0502, 0.6691], ["Al", 0.9396, 0.4474, 0.7535], ["B", 0.2102, 0.4362, 0.5485], ["B", 0.3498, 0.1196, 0.7769], ["Al", 0.8488, 0.1672, 0.7321], ["O", 0.8277, 0.5677, 0.7385], ["Al", 0.5821, 0.1489, 0.5775], ["B", 0.7707, 0.0617, 0.8318], ["Al", 0.8473, 0.5077, 0.5969], ["B", 0.4683, 0.2921, 0.852], ["O", 0.2262, 0.0599, 0.5398], ["O", 0.2739, 0.4246, 0.9603], ["O", 0.6278, 0.3987, 0.6857], ["B", 0.1407, 0.5464, 0.7934], ["N", 0.1045, 0.272, 0.6268], ["B", 0.0814, 0.1871, 0.9243], ["O", 0.7111, 0.6988, 0.6785], ["O", 0.4958, 0.7163, 0.6272], ["N", 0.0296, 0.4177, 0.8782], ["Al", 0.1906, 0.6752, 0.5083], ["B", 0.0512, 0.3758, 0.8356], ["Al", 0.5407, 0.1781, 0.921], ["N", 0.9509, 0.9253, 0.5684], ["B", 0.1782, 0.1031, 0.7763], ["N", 0.2465, 0.4647, 0.7907], ["B", 0.2613, 0.4787, 0.6683], ["Al", 0.9395, 0.0403, 0.6677], ["N", 0.0515, 0.2915, 0.9496], ["O", 0.1282, 0.8745, 0.7476], ["Al", 0.0023, 0.3343, 0.6696], ["B", 0.5677, 0.5689, 0.9236], ["O", 0.7228, 0.7966, 0.58], ["B", 0.3369, 0.8762, 0.9462], ["Al", 0.1946, 0.7067, 0.9033], ["Al", 0.9633, 0.5667, 0.8556], ["B", 0.8146, 0.678, 0.7659], ["O", 0.515, 0.6572, 0.7213], ["N", 0.4868, 0.8579, 0.8546], ["O", 0.9657, 0.4698, 0.4778], ["B", 0.6786, 0.2901, 0.8459], ["N", 0.4225, 0.9551, 0.4714], ["N", 0.7108, 0.1864, 0.6985], ["N", 0.7418, 0.1901, 0.8208], ["Al", 0.5993, 0.3786, 0.6262], ["O", 0.4742, 0.0646, 0.8876], ["B", 0.414, 0.1832, 0.6355], ["B", 0.3962, 0.8537, 0.4999], ["Al", 0.9891, 0.4719, 0.5316], ["B", 0.1478, 0.7478, 0.7466], ["O", 0.0622, 0.7067, 0.6275], ["O", 0.1657, 0.0461, 0.974], ["B", 0.4727, 0.9398, 0.8894], ["Al", 0.9032, 0.3871, 0.9173], ["N", 0.3949, 0.8886, 0.544], ["N", 0.1473, 0.6269, 0.4547], ["O", 0.8367, 0.2478, 0.8993], ["Al", 0.2274, 0.7445, 0.6565], ["B", 0.782, 0.9334, 0.9062], ["B", 0.7777, 0.3022, 0.7998], ["O", 0.6398, 0.8912, 0.6927], ["O", 0.0607, 0.0605, 0.7738], ["B", 0.2934, 0.4227, 0.831], ["Al", 0.9993, 0.7524, 0.5776], ["O", 0.5481, 0.6303, 0.7957], ["N", 0.2741, 0.4657, 0.8753], ["O", 0.3028, 0.4107, 0.6975], ["O", 0.7976, 0.8144, 0.889], ["O", 0.2823, 0.2666, 0.4833], ["N", 0.6666, 0.5827, 0.9544], ["B", 0.3631, 0.5494, 0.8928], ["Al", 0.3653, 0.9726, 0.6422], ["Al", 0.1388, 0.1827, 0.5151], ["B", 0.0841, 0.5809, 0.6347], ["N", 0.7967, 0.0371, 0.878], ["B", 0.727, 0.7984, 0.7044], ["N", 0.6068, 0.6226, 0.451], ["Al", 0.7856, 0.9458, 0.5848], ["N", 0.611, 0.1279, 0.9728], ["B", 0.0663, 0.265, 0.5821], ["Al", 0.7602, 0.7001, 0.5322], ["Al", 0.669, 0.574, 0.8277], ["N", 0.0674, 0.0417, 0.6287], ["O", 0.7823, 0.2399, 0.4942], ["B", 0.403, 0.4044, 0.9483], ["N", 0.1187, 0.337, 0.5469], ["O", 0.6196, 0.1062, 0.451], ["N", 0.4727, 0.1891, 0.5368], ["O", 0.7988, 0.9989, 0.6405], ["O", 0.1943, 0.2105, 0.901], ["B", 0.7212, 0.3113, 0.6902], ["N", 0.5912, 0.6447, 0.8819], ["O", 0.227, 0.8686, 0.9212], ["Al", 0.5275, 0.7604, 0.6782], ["O", 0.9645, 0.1828, 0.6929], ["N", 0.4138, 0.8051, 0.7683], ["Al", 0.2404, 0.9041, 0.5627], ["O", 0.332, 0.4322, 0.5481], ["O", 0.9867, 0.4983, 0.6355], ["O", 0.4603, 0.0652, 0.7731], ["N", 0.8575, 0.4061, 0.9744], ["B", 0.8084, 0.9243, 0.76], ["N", 0.1144, 0.1358, 0.4583], ["N", 0.2686, 0.0536, 0.8106], ["Al", 0.6175, 0.6707, 0.5974], ["O", 0.1781, 0.7012, 0.7081], ["O", 0.8597, 0.3041, 0.7652], ["N", 0.001, 0.0877, 0.9119], ["O", 0.6037, 0.6342, 0.541], ["B", 0.0787, 0.7478, 0.8224], ["Al", 0.418, 0.9355, 0.8079], ["N", 0.361, 0.2994, 0.8321], ["O", 0.9868, 0.9514, 0.4881], ["O", 0.8415, 0.548, 0.8932], ["N", 0.1427, 0.6376, 0.9639], ["O", 0.8589, 0.0037, 0.7285], ["N", 0.7796, 0.9583, 0.8026], ["N", 0.0696, 0.6942, 0.8644], ["O", 0.1467, 0.5504, 0.5435], ["B", 0.1605, 0.149, 0.6343], ["O", 0.103, 0.2684, 0.8235], ["O", 0.7583, 0.9408, 0.949], ["B", 0.4762, 0.7281, 0.871], ["O", 0.8352, 0.3828, 0.6838], ["B", 0.0066, 0.0458, 0.5873], ["N", 0.7966, 0.7965, 0.7429], ["N", 0.3762, 0.857, 0.6867], ["N", 0.1142, 0.8082, 0.536], ["Al", 0.7338, 0.5349, 0.6827], ["N", 0.0219, 0.4814, 0.8042], ["N", 0.2546, 0.1889, 0.7531], ["N", 0.3588, 0.6771, 0.8819], ["N", 0.6945, 0.5278, 0.6208], ["N", 0.9, 0.6248, 0.5571], ["B", 0.0174, 0.9006, 0.5253], ["N", 0.3522, 0.7243, 0.4865], ["B", 0.4945, 0.6898, 0.7632], ["Al", 0.3918, 0.0513, 0.5209], ["N", 0.1305, 0.679, 0.7856], ["N", 0.337, 0.8697, 0.9922], ["O", 0.8771, 0.3829, 0.5626], ["N", 0.4518, 0.5079, 0.9257], ["N", 0.9924, 0.1599, 0.5628], ["Al", 0.744, 0.6669, 0.9103], ["O", 0.9938, 0.8346, 0.9557], ["O", 0.4508, 0.8883, 0.9297], ["Al", 0.221, 0.3544, 0.7441], ["N", 0.2909, 0.1258, 0.64], ["Al", 0.0823, 0.9567, 0.9374], ["O", 0.4554, 0.3005, 0.6304], ["Al", 0.8565, 0.8297, 0.8333], ["Al", 0.4083, 0.3274, 0.5132], ["B", 0.3827, 0.843, 0.729], ["O", 0.4706, 0.4572, 0.4803], ["Al", 0.8144, 0.2271, 0.5498], ["O", 0.0649, 0.3951, 0.7203], ["Al", 0.4993, 0.621, 0.497], ["N", 0.8149, 0.6698, 0.8119], ["N", 0.5129, 0.0751, 0.6323], ["B", 0.8801, 0.1306, 0.8978], ["N", 0.7165, 0.4012, 0.8223], ["N", 0.5739, 0.2817, 0.8734], ["Al", 0.231, 0.1887, 0.8462], ["N", 0.4533, 0.2891, 0.9551], ["N", 0.0167, 0.8645, 0.8152], ["N", 0.2142, 0.5638, 0.6419], ["O", 0.7234, 0.0748, 0.5604], ["O", 0.2562, 0.8648, 0.618], ["O", 0.7759, 0.7715, 0.4838]]}, "definitions": "The barrier for holes is the channel's valence edge less the insulator's, and that for electrons is the insulator's conduction edge less the channel's. By our own rule, the glass's valence edge passes over one filled level for every 20 anions, which in oxides usually puts it 0.2 to 0.7 eV under the highest, and with nitrogen can put it further. Its conduction edge passes over up to as many empty levels that are spread over fewer than ten atoms.", "run_times": ["r²SCAN and HSE06 on the channel's crystal in our DFT code (8 atoms): 26 s on 16 vCPUs (Intel Xeon).", "melt, quench and vibrations of the glass with PET-MAD, 6 runs (141 atoms): 1,379 to 2,141 s each on 4 vCPUs (Intel Xeon).", "r²SCAN relaxation of the glass in our DFT code, 6 runs (141 atoms): 123 to 477 s each on 16 vCPUs (AMD EPYC, Intel Xeon).", "levels of the glass in our DFT code, once with HSE06 and twice with dielectric-dependent PBE0, 6 runs (141 atoms): 166 to 374 s each on 16 vCPUs (AMD EPYC, Intel Xeon).", "melt and quench of the insulator on the channel with PET-MAD, 10 runs (259 atoms): 639 to 1,161 s each on 16 vCPUs (AMD EPYC, Intel Xeon).", "r²SCAN relaxation of the stack in our DFT code, 10 runs (259 atoms): 107 to 294 s each on 16 vCPUs (AMD EPYC, Intel Xeon)."]}